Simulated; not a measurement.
{"formula": "CaLaPd5Sb2", "space_group": "P4/mmm", "property": "orbital make-up of the electronic states", "method": {"name": "r²SCAN, with Löwdin's projections of the states", "program": "our DFT code", "known_error": "In our tests on 61 crystals, our DFT code and VASP agreed within 0.05 eV on a centre and 1 point on a share nine times in ten, but another choice of orbitals often changes a share by 10 to 60% of itself, and typically moves a centre by 0.1 eV, or by 0.3 for an early metal's d and 0.7 for a metal's p."}, "notes": ["Our DFT code projects the states on free atoms' orbitals, made orthogonal by Löwdin's method, and our own script averages over energy, so counts and shares are approximate.", "A shell's centre is the mean energy of the middle 80% of its filled states, over all its element's atoms, and its marks are the means around their 10% and 90% points. Its count includes its share of the bonds, so a formally empty shell has one too.", "Energies are from the Fermi level, and states are counted down to −12 eV, or −17 for La 5d, Sb 5s and Sb 5p. A shell may have gaps between its marks, so its centre is a mean and needn't be a level. Weight in a distant band can pull a mark far out, and the centre too.", "Densities of states are of both spins, and are converged to about 5%, except beside narrow peaks and in dips. Those at the Fermi level are averaged over about 0.1 eV, so beside a steep edge they take in its tail.", "The rest of the states lies in shells that aren't named, such as most elements' outer s, or in no orbital, as between the atoms. Most metals' empty p shells aren't projected on, so their neighbours' counts and shares take in part of that weight.", "The empty d shell of Ca is projected on for the shares, and not for the counts.", "The d shells of Ca and La are wide enough to take in part of the neighbours' states, so their weight in the filled states and at the Fermi level can be too high.", "The f shell of La is empty in the free atom, so its count is mixed in from other states, and its weight in the filled states and at the Fermi level depends much on the projection.", "These states are calculated without spin–orbit coupling, which would split Sb 5p."], "values": {"filled_shells": {"La 5d": {"electrons_per_atom": 2.0, "centre_eV": -2.62, "lower_mark_eV": -7.2, "upper_mark_eV": -0.4}, "La 4f": {"electrons_per_atom": 0.2, "centre_eV": -2.1, "lower_mark_eV": -4.8, "upper_mark_eV": -0.3}, "Pd 4d": {"electrons_per_atom": 9.5, "centre_eV": -3.0, "lower_mark_eV": -4.5, "upper_mark_eV": -1.6}, "Sb 5s": {"electrons_per_atom": 1.5, "centre_eV": -10.45, "lower_mark_eV": -11.6, "upper_mark_eV": -5.2}, "Sb 5p": {"electrons_per_atom": 3.5, "centre_eV": -3.94, "lower_mark_eV": -6.0, "upper_mark_eV": -0.9}}, "states_at_the_fermi_level_per_eV_per_atom": 0.22, "mean_states_per_eV_per_atom_in_ranges_from_the_fermi_level": {"−1.5 to 0 eV": 0.47, "−0.3 to 0 eV": 0.24, "0 to 0.3 eV": 0.27, "0 to 1.5 eV": 0.64}, "shares_at_the_fermi_level_percent": {"Pd 4d": 36, "Sb 5p": 22, "La 5d": 18, "Ca 3d": 4, "La 4f": 3, "Sb 5s": 2, "the rest": 15}, "states_at_the_fermi_level_per_eV_per_atom_of_its_element": {"Ca 3d": 0.08, "La 5d": 0.35, "La 4f": 0.058, "Pd 4d": 0.14, "Sb 5s": 0.022, "Sb 5p": 0.22}}, "structure": {"cell": {"a": 4.626, "c": 8.698}, "sites": [["Ca", "1a", 0, 0, 0], ["La", "1b", 0, 0, 0.5], ["Pd", "1c", 0.5, 0.5, 0], ["Pd", "4i", 0, 0.5, 0.2027], ["Sb", "2h", 0.5, 0.5, 0.3346]], "relaxed_in": "r²SCAN", "starting_structure": "a calculated one from the Alexandria database"}, "ground_state": {"method": "r²SCAN", "program": "our DFT code", "energy_above_hull_meV_per_atom": 102, "magnetic_order": "none"}, "notes_on_the_results": {"notes": ["Within 1.5 eV of the Fermi level the density of states, per eV and atom and averaged over about 0.1 eV, is highest (4.10) at the upper end of that range. Within 1.5 eV of the Fermi level it is lowest (0.21) at −0.05 eV."]}, "run_times": {"this_property": ["Our DFT code, r²SCAN single point with density of states, 2 runs (9 atoms, 256 k-points, 1,568-point k-mesh for the density of states): 26 to 33 s each on 16 vCPUs (Intel Xeon).", "Of these, the runs added for the analysis of the shells (methods run: r²SCAN) used 6.9 vCPU-minutes.", "Of these, the runs added for the analysis of the Fermi level (methods run: r²SCAN) used 8.8 vCPU-minutes.", "A calculation may also rest on runs that weren't added for it."]}}